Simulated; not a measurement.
{"formula": "AgVF5", "space_group": "C2/c", "property": "magnetic ground state among collinear orders", "method": {"name": "r²SCAN+U (U = 1 eV on V)", "program": "dft", "known_error": "On oxides and halides with a U in our tests, it told rightly whether a magnet has a net moment or is an antiferromagnet in 158 of 184, missed measured ordered moments by 0.3 μB on average, and gave an order to 10 of 11 that really have none. Its competing phases and elements may have used any of our builds. Put on one zero, their energies agreed within 0.13 meV per atom in nine of ten, but about one magnetic run in fifty ended in another state."}, "notes": ["The moments are spins alone, and a site's is that within a sphere whose radius is about 0.4 of its atom's shortest bond.", "A label such as F2 counts that element's sites, in the structure's order.", "In our tests on five chlorides and bromides, the gap in r²SCAN with a U was up to 1.5 eV too narrow. We have tested no fluoride, whose gap may be several eV too narrow.", "A U can give moments to a compound with one d electron that really has none, as it does the metal SrVO₃, and VO₂, whose ions really pair."], "caution": "Some of these results are doubtful; see the notes after them.", "values": {"magnetic_order": "antiferromagnetic", "kind_of_order_is_decided_in_this_method": true, "net_moment_μB_per_formula_unit": 0.0, "site_moments_μB": {"V": [0.78, -0.78], "F2": [0.03, -0.03]}, "list_of_orders": [{"order": "spins opposed in all of the V–V pairs at 3.74 Å, all at 5.55 Å and none at 5.60 Å", "energy_meV_per_magnetic_atom": -3.5}, {"order": "the ground state's order (spins opposed in all of the V–V pairs at 3.74 Å, none at 5.55 Å and all at 5.60 Å)", "energy_meV_per_magnetic_atom": -3.5}, {"order": "spins opposed in half of the V–V pairs at 3.74 Å, none at 5.55 Å and half at 5.60 Å", "energy_meV_per_magnetic_atom": -1.7}, {"order": "spins opposed in half of the V–V pairs at 3.74 Å, all at 5.55 Å and half at 5.60 Å", "energy_meV_per_magnetic_atom": -1.3}, {"order": "parallel spins", "energy_meV_per_magnetic_atom": 0}]}, "structure": {"cell": {"a": 7.625, "b": 8.066, "c": 7.473, "beta": 118.1}, "sites": [["Ag", "4a", 0, 0, 0], ["V", "4b", 0, 0.5, 0], ["F", "4e", 0, 0.4363, 0.25], ["F", "8f", 0.0462, 0.2913, 0.9612], ["F", "8f", 0.2265, 0.0378, 0.3585]], "relaxed_in": "r²SCAN+U (U = 1 eV on V)", "starting_structure": "a guess, made by putting other elements into another crystal's structure, and relaxing or resizing it with learned potentials"}, "ground_state": {"method": "r²SCAN+U", "program": "dft", "energy_above_hull_meV_per_atom": 0}, "notes_on_the_results": {"notes": ["By their coarse meshes of k-points, the list's energies can be several meV off.", "Spins are opposed in all of the V–V pairs at 3.74 Å. The spins form alternating (001) layers, 3.3 Å apart. The pairs that F bridges at over 140° are V–F–V at 3.74 Å (149°), all opposed.", "This is the lowest state found from eight collinear starts. The list's distances and energies, per V, are from rougher runs with fewer k-points, on the structure relaxed from parallel spins. With the full k-points, and relaxed only where that promised a gain, this state lies 3.5 meV per V below parallel spins. Relaxing this order promised next to no gain, so its structure is the one to which the parallel start relaxed. The list leaves out further states, from +0.1 up.", "The electrons with a U may settle in several states, and this is the lowest that a search found in this cell."]}}